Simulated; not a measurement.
{"formula": "TiV2W5", "space_group": "I4/mmm", "property": "orbital make-up of the electronic states", "method": {"name": "r²SCAN, with Löwdin's projections of the states", "program": "our DFT code", "known_error": "In our tests on 61 crystals, our DFT code and VASP agreed within 0.05 eV on a centre and 1 point on a share nine times in ten, but another choice of orbitals often changes a share by 10 to 60% of itself, and typically moves a centre by 0.1 eV, or by 0.3 for an early metal's d and 0.7 for a metal's p."}, "notes": ["Our DFT code projects the states on free atoms' orbitals, made orthogonal by Löwdin's method, and our own script averages over energy, so counts and shares are approximate.", "A shell's centre is the mean energy of the middle 80% of its filled states, over all its element's atoms, and its marks are the means around their 10% and 90% points. Its count includes its share of the bonds, so a formally empty shell has one too.", "Energies are from the Fermi level, and states are counted down to −17 eV. A shell may have gaps between its marks, so its centre is a mean and needn't be a level. Weight in a distant band can pull a mark far out, and the centre too.", "Densities of states are of both spins, and are converged to about 5%, except beside narrow peaks and in dips. Those at the Fermi level are averaged over about 0.1 eV, so beside a steep edge they take in its tail.", "The rest of the states lies in shells that aren't named, such as most elements' outer s, or in no orbital, as between the atoms. Most metals' empty p shells aren't projected on, so their neighbours' counts and shares take in part of that weight.", "These states are calculated without spin–orbit coupling, which would split W 5d."], "values": {"filled_shells": {"Ti 3d": {"electrons_per_atom": 2.9, "centre_eV": -1.58, "lower_mark_eV": -3.9, "upper_mark_eV": -0.2}, "V 3d": {"electrons_per_atom": 3.9, "centre_eV": -1.54, "lower_mark_eV": -3.7, "upper_mark_eV": -0.3}, "W 5d": {"electrons_per_atom": 5.0, "centre_eV": -2.27, "lower_mark_eV": -4.3, "upper_mark_eV": -0.5}}, "states_at_the_fermi_level_per_eV_per_atom": 0.88, "mean_states_per_eV_per_atom_in_ranges_from_the_fermi_level": {"−1.5 to 0 eV": 1.29, "−0.3 to 0 eV": 1.13, "0 to 0.3 eV": 0.62, "0 to 1.5 eV": 0.46}, "shares_at_the_fermi_level_percent": {"W 5d": 47, "V 3d": 25, "Ti 3d": 14, "the rest": 15}, "states_at_the_fermi_level_per_eV_per_atom_of_its_element": {"Ti 3d": 1.0, "V 3d": 0.87, "W 5d": 0.66}}, "structure": {"cell": {"a": 6.228, "c": 6.243}, "sites": [["Ti", "2a", 0, 0, 0], ["V", "4c", 0, 0.5, 0], ["W", "2b", 0, 0, 0.5], ["W", "8f", 0.25, 0.25, 0.25]], "relaxed_in": "r²SCAN", "starting_structure": "a calculated one from the Alexandria database"}, "ground_state": {"method": "r²SCAN", "program": "our DFT code", "energy_above_hull_meV_per_atom": 55, "magnetic_order": "none"}, "notes_on_the_results": {"notes": ["Within 1.5 eV of the Fermi level the density of states, per eV and atom and averaged over about 0.1 eV, is highest (1.53) at −0.60 eV. It stays above half of that from −2.48 to +0.08 eV, which reaches beyond those 1.5 eV. Within 1.5 eV of the Fermi level it is lowest (0.33) at +0.50 eV."]}, "run_times": {"this_property": ["Our DFT code, r²SCAN single point with density of states (8 atoms, 8×8×8 k-mesh, 15×15×15 k-mesh for the density of states): 18 s on 16 vCPUs (AMD EPYC)."]}}